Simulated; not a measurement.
{"formula": "Y8GaP3Te4", "space_group": "R-3m", "property": "orbital make-up of the electronic states", "method": {"name": "r²SCAN+rVV10, with Löwdin's projections of the states", "program": "our DFT code", "known_error": "In our tests on 61 crystals, our DFT code and VASP agreed within 0.05 eV on a centre and 1 point on a share nine times in ten, but another choice of orbitals often changes a share by 10 to 60% of itself, and typically moves a centre by 0.1 eV, or by 0.3 for an early metal's d and 0.7 for a metal's p."}, "notes": ["Our DFT code projects the states on free atoms' orbitals, made orthogonal by Löwdin's method, and our own script averages over energy, so counts and shares are approximate.", "A shell's centre is the mean energy of the middle 80% of its filled states, over all its element's atoms, and its marks are the means around their 10% and 90% points. Its count includes its share of the bonds, so a formally empty shell has one too.", "Energies are from the Fermi level, and states are counted down to −17 eV. A shell may have gaps between its marks, so its centre is a mean and needn't be a level. Weight in a distant band can pull a mark far out, and the centre too.", "Densities of states are of both spins, and are converged to about 5%, except beside narrow peaks and in dips. Those at the Fermi level are averaged over about 0.1 eV, so beside a steep edge they take in its tail.", "The rest of the states lies in shells that aren't named, such as most elements' outer s, or in no orbital, as between the atoms. Most metals' empty p shells aren't projected on, so their neighbours' counts and shares take in part of that weight.", "The d shell of Y is wide enough to take in part of the neighbours' states, so its weight in the filled states and at the Fermi level can be too high.", "These states are calculated without spin–orbit coupling, which would split Te 5p."], "structure": {"cell": {"a": 8.302, "c": 21.047}, "sites": [["Y", "6c", 0, 0, 0.2627], ["Y", "18h", 0.1667, 0.8333, 0.5945], ["Ga", "3a", 0, 0, 0], ["P", "9e", 0.5, 0, 0], ["Te", "3b", 0, 0, 0.5], ["Te", "9d", 0.5, 0, 0.5]], "relaxed_in": "r²SCAN+rVV10", "starting_structure": "a calculated one from the Alexandria database"}, "values": {"filled_shells": {"Y 4d": {"electrons_per_atom": 2.0, "centre_eV": null, "lower_mark_eV": null, "upper_mark_eV": -0.6}, "Ga 4s": {"electrons_per_atom": 1.2, "centre_eV": -6.08, "lower_mark_eV": -6.4, "upper_mark_eV": -4.2}, "Ga 4p": {"electrons_per_atom": 2.6, "centre_eV": -1.13, "lower_mark_eV": -3.5, "upper_mark_eV": -0.5}, "P 3p": {"electrons_per_atom": 4.0, "centre_eV": -3.21, "lower_mark_eV": -4.5, "upper_mark_eV": -2.5}, "Te 5s": {"electrons_per_atom": 1.6, "centre_eV": -12.28, "lower_mark_eV": -12.7, "upper_mark_eV": -11.6}, "Te 5p": {"electrons_per_atom": 4.6, "centre_eV": -3.89, "lower_mark_eV": -5.1, "upper_mark_eV": -2.6}}, "states_at_the_fermi_level_per_eV_per_atom": 0.31, "mean_states_per_eV_per_atom_in_ranges_from_the_fermi_level": {"−1.5 to 0 eV": 0.33, "−0.3 to 0 eV": 0.27, "0 to 0.3 eV": 0.36, "0 to 1.5 eV": 0.43}, "shares_at_the_fermi_level_percent": {"Y 4d": 79, "Ga 4p": 7, "Te 5p": 7, "P 3p": 3, "the rest": 5}, "states_at_the_fermi_level_per_eV_per_atom_of_its_element": {"Y 4d": 0.49, "Ga 4s": 0.003, "Ga 4p": 0.32, "P 3p": 0.05, "Te 5s": 0.002, "Te 5p": 0.081}}, "ground_state": {"method": "r²SCAN+rVV10", "program": "our DFT code", "energy_above_hull_meV_per_atom": 23, "magnetic_order": "none"}, "notes_on_the_results": {"notes": ["Part of Y 4d lies far down, among the s bands, which pull its lower mark down to −8.6 eV, and can pull its centre too, which comes out at −3.11 eV, so neither is given as a value.", "Within 1.5 eV of the Fermi level the density of states, per eV and atom and averaged over about 0.1 eV, is highest (0.73) at −0.85 eV. It stays above half of that from −1.28 to −0.68 eV. Unaveraged, it is under 0.002, as in a gap or a very light band, from about −1.74 to −1.44 eV."]}, "run_times": {"this_property": ["Our DFT code, r²SCAN+rVV10 single point with density of states (16 atoms, 5×5×5 k-mesh, 10×10×10 k-mesh for the density of states): 40 s on 16 vCPUs (AMD EPYC)."]}}